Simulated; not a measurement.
{"formula": "Na6ZnO4", "space_group": "P6_3mc", "property": "band gap", "method": {"name": "HSE06, without phonons or spin–orbit coupling, but for the values that name the coupling", "program": "dft", "known_error": "In our tests on 31 oxides and halides of Zn, Cd, Ga, In, Ge, Sn or Sb, HSE06's gap was nearly always narrower than the measured one, by 0.55 eV on average."}, "caution": "The crystal's structure or ground state is in some doubt; see the notes after the results.", "structure": {"cell": {"a": 7.524, "c": 5.813}, "sites": [["Na", "6c", 0.1423, 0.8577, 0], ["Na", "6c", 0.4636, 0.5364, 0.3312], ["Zn", "2b", "1/3", "2/3", 0.7222], ["O", "2b", "1/3", "2/3", 0.0605], ["O", "6c", 0.1887, 0.8113, 0.6095]], "relaxed_in": "r²SCAN", "starting_structure": "a calculated one from the Materials Project"}, "values": {"band_gap_eV": 3.17, "gap_type": "direct", "valence_top_at": "Γ", "conduction_bottom_at": "Γ", "least_direct_gap_eV": 3.17, "band_gap_with_spin_orbit_eV": 3.17}, "ground_state": {"method": "r²SCAN", "program": "dft", "energy_above_hull_meV_per_atom": 0, "band_gap_eV": 2.21, "magnetic_order": "none"}, "notes_on_the_results": {"notes": ["Spin–orbit coupling doesn't change the gap in r²SCAN on this structure, and so is taken not to change HSE06's.", "The remaining notes are on the crystal's structure and ground state.", "Learned potentials relaxed some other structures of this formula and put them higher, and DFT didn't calculate them, so one may still be lower."]}, "run_times": {"this_property": ["HSE06 single point with band energies (22 atoms, 36 k-points, bands at 2 k-points): 26 s on 16 vCPUs (AMD EPYC).", "r²SCAN+SOC single point with band energies (22 atoms, 36 k-points, with a search for the band edges over many further k-points): 39 s on 16 vCPUs (AMD EPYC).", "Together these used 17 vCPU-minutes.", "Of these, the runs added for a study of the band edges with spin–orbit coupling (methods run: r²SCAN+SOC) used 10 vCPU-minutes.", "A calculation may also rest on runs that weren't added for it."]}}